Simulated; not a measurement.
{"formula": "C14H32I4P2Se2", "space_group": "P-1", "property": "relaxed structure and formation energy", "method": {"name": "r²SCAN+rVV10", "program": "dft", "known_error": "On molecular and organic crystals with hydrogen in our tests, none with a Hubbard U, it put 14 formation energies 0.1 eV per atom below their measured enthalpies, and made volumes 5% too small, on average. Its competing phases and elements may have used any of our builds. Put on one zero, their energies agreed within 0.13 meV per atom in nine of ten, but about one magnetic run in fifty ended in another state."}, "notes": ["The values with spin–orbit coupling rest on a further run, with no atom moved. All the others leave it out.", "The hull is built from a list of measured and predicted phases of these elements, in the same method. Most of those were relaxed by a learned potential and then loosely by DFT, which in a few left the potential's cell as it was.", "The formation energy leaves out zero-point energy, which matters with so much hydrogen.", "The cohesive energy is relative to free atoms, and not to free molecules.", "The groups are judged by their atoms' distances, and leave out bonds to metals.", "A label such as C1 counts that element's sites, in the structure's order.", "Our list of phases has no other structure of this formula, so none was compared.", "In a crystal of molecules, the gap in r²SCAN+rVV10 was typically 35 to 45% narrower than by G₀W₀ in our tests."], "structure": {"cell": {"a": 7.75, "b": 9.34, "c": 9.34, "alpha": 105.73, "beta": 98.3, "gamma": 98.55}, "sites": [["C", "2i", 0.073, 0.0714, 0.0284], ["C", "2i", 0.1069, 0.4545, 0.1473], ["C", "2i", 0.1246, 0.9416, 0.3398], ["C", "2i", 0.2046, 0.1066, 0.3572], ["C", "2i", 0.2069, 0.3743, 0.2448], ["C", "2i", 0.2507, 0.4707, 0.411], ["C", "2i", 0.4021, 0.1256, 0.3502], ["H", "2i", 0.0189, 0.0779, 0.6659], ["H", "2i", 0.0156, 0.5224, 0.8145], ["H", "2i", 0.0579, 0.1466, 0.9581], ["H", "2i", 0.0743, 0.3905, 0.0272], ["H", "2i", 0.1291, 0.486, 0.4545], ["H", "2i", 0.1536, 0.8651, 0.2388], ["H", "2i", 0.1866, 0.912, 0.4378], ["H", "2i", 0.1928, 0.5622, 0.158], ["H", "2i", 0.2051, 0.0434, 0.0246], ["H", "2i", 0.1894, 0.1776, 0.4676], ["H", "2i", 0.3233, 0.5827, 0.4178], ["H", "2i", 0.3323, 0.4238, 0.485], ["H", "2i", 0.3298, 0.3545, 0.2038], ["H", "2i", 0.4234, 0.0531, 0.2436], ["H", "2i", 0.4645, 0.2424, 0.3644], ["H", "2i", 0.4701, 0.091, 0.4424], ["P", "2i", 0.0824, 0.1849, 0.2233], ["Se", "2i", 0.1798, 0.8128, 0.72], ["I", "2i", 0.3777, 0.7628, 0.9689], ["I", "2i", 0.3919, 0.2953, 0.7849]], "relaxed_in": "r²SCAN+rVV10", "before_relaxation": {"source": "a measured one from the Crystallography Open Database", "space_group": "P-1", "cell": {"a": 7.776, "b": 9.355, "c": 9.401, "alpha": 105.55, "beta": 98.76, "gamma": 98.36}, "sites": [["C", "2i", 0.0729, 0.0717, 0.0295], ["C", "2i", 0.1066, 0.4522, 0.1472], ["C", "2i", 0.1235, 0.9382, 0.3371], ["C", "2i", 0.2031, 0.103, 0.3554], ["C", "2i", 0.2047, 0.3716, 0.2465], ["C", "2i", 0.2451, 0.4682, 0.4114], ["C", "2i", 0.4008, 0.1219, 0.3502], ["H", "2i", 0.005, 0.0733, 0.6692], ["H", "2i", 0.0065, 0.5336, 0.8226], ["H", "2i", 0.0544, 0.1366, 0.9631], ["H", "2i", 0.084, 0.3908, 0.0415], ["H", "2i", 0.1336, 0.4777, 0.4463], ["H", "2i", 0.1475, 0.8729, 0.2447], ["H", "2i", 0.177, 0.9094, 0.424], ["H", "2i", 0.1795, 0.5511, 0.1593], ["H", "2i", 0.1892, 0.042, 0.0228], ["H", "2i", 0.1947, 0.1629, 0.4587], ["H", "2i", 0.3111, 0.5689, 0.4207], ["H", "2i", 0.3164, 0.42, 0.4729], ["H", "2i", 0.3203, 0.3605, 0.2149], ["H", "2i", 0.4157, 0.061, 0.252], ["H", "2i", 0.4499, 0.2286, 0.3652], ["H", "2i", 0.4632, 0.0882, 0.4302], ["P", "2i", 0.0807, 0.1823, 0.2233], ["Se", "2i", 0.1804, 0.8164, 0.7233], ["I", "2i", 0.38, 0.7629, 0.9706], ["I", "2i", 0.3944, 0.297, 0.7875]]}}, "values": {"formation_energy_eV_per_atom": -0.191, "energy_above_hull_meV_per_atom": 30, "cohesive_energy_eV_per_atom": 3.91, "band_gap_eV": 2.02, "gap_is_direct": true, "least_direct_gap_eV": 2.02, "density_g_per_cm3": 2.44, "volume_Å3_per_atom": 11.69, "magnetic_order": "none", "formation_energy_with_spin_orbit_eV_per_atom": -0.19, "band_gap_with_spin_orbit_eV": 1.94, "least_direct_gap_with_spin_orbit_eV": 1.94, "covalent_groups_of_non_metals_per_formula_unit": {"C14H32I4P2Se2": 1}, "dimensions_of_bonding": 0, "is_polar": false, "nearest_neighbours_Å": {"C–H": 1.09, "C–P": 1.83, "P–Se": 2.17, "Se–I": 2.78, "I–I": 2.92}, "neighbours": {"C1": "2 H at 1.09 and 1.10 Å (106° apart), 1 C at 1.53 Å and 1 P at 1.83 Å (C–C–P 114°)", "C2, C3, C6 and C7": "3 H at 1.09 Å and 1 C at 1.53 Å", "C4 and C5": "1 H at 1.10 Å, 2 C at 1.53 Å (C–C–C 110 to 111°) and 1 P at 1.83 Å", "H1, H2, H3, H4, H5, H6, H7, H8, H9, H10, H11, H12, H13, H14, H15 and H16": "1 C at 1.09 to 1.10 Å", "P": "3 C at 1.83 Å and 1 Se at 2.17 Å", "Se": "1 P at 2.17 Å and 1 I at 2.78 Å (P–Se–I 104°)", "I1": "1 Se at 2.78 Å and 1 I at 2.92 Å (Se–I–I 175°)", "I2": "1 I at 2.92 Å"}, "lowest_mixture_of_other_formulas": [{"formula": "C4H12PI", "space_group": "P6_3mc", "share_of_atoms": 0.667, "formation_energy_eV_per_atom": -0.26, "structure_is_by_analogy": true}, {"formula": "CH4", "space_group": "I-43m", "share_of_atoms": 0.185, "formation_energy_eV_per_atom": -0.258, "structure_is_from": "the Materials Project"}, {"formula": "C", "share_of_atoms": 0.074}, {"formula": "SeI3", "space_group": "C2/m", "share_of_atoms": 0.049, "formation_energy_eV_per_atom": -0.006, "structure_is_from": "OQMD"}, {"formula": "Se", "share_of_atoms": 0.025}], "energy_above_that_mixture_meV_per_atom": 30}, "measured": ["Measured at 100 K: a = 7.776 Å, b = 9.355 Å, c = 9.401 Å, α = 105.55°, β = 98.76° and γ = 98.36° (Upmann and Jones, Dalton transactions, 2018; COD 7045516). The relaxed volume is 1.1% smaller. In the measured cell, the relaxed fractional coordinates put every atom but H within 0.05 Å of its measured place, and every H within 0.17 Å. A measured place of H is often rough, above all where it was found with X-rays, which hardly see H and put it too near the atom that it is bonded to."], "notes_on_the_results": {"notes": ["DFT reaches this structure both by itself and after a learned potential has taken the relaxation's first steps. No distortion of lower symmetry was looked for, except any that an order of spins or orbitals brings, so the crystal may be unstable against one.", "The strongest bonds, judged by their lengths, form separate C₁₄H₃₂P₂Se₂I₄ groups, and the shortest contact between those is H–H at 2.31 Å. Between atoms other than H it is C–C at 3.38 Å.", "The formation energy is relative to graphite, H₂ molecules, black P (measured enthalpies usually start from red P or else from white P, which lies higher), trigonal Se and solid I₂.", "No moments survive from a start with parallel spins.", "The band gap is direct, at the zone-boundary point k = (0.5, −0.5, 0). The conduction bands are as low at the zone-boundary point k = (0, 0, 0.5), to within 0.01 eV. Here k is in the reciprocal axes of the conventional cell."]}, "run_times": {"relaxation_and_ground_state": ["The learned potential PET-MAD, first guess at the structure, which DFT may not use (54 atoms): 42 s on 4 vCPUs (Intel Xeon).", "r²SCAN+rVV10 single point, 3 runs (54 atoms): from 11 s (12 k-points) to 22 s (18 k-points, spin-polarised) on 16 vCPUs (Intel Xeon), summing to 54 s.", "r²SCAN+rVV10 relaxation, 4 runs (54 atoms): from 12 s (12 k-points, 7 steps) to 38 s (18 k-points, 10 steps) on 16 vCPUs, summing to 90 s.", "r²SCAN+rVV10 single point with band energies, 2 runs (54 atoms, 18 k-points): 15 s (bands at 55 k-points) and 17 s (bands at 78 k-points) on 16 vCPUs (AMD EPYC).", "r²SCAN+rVV10+SOC single point with band energies (54 atoms, 12 k-points, bands at 13 k-points): 22 s on 16 vCPUs (AMD EPYC).", "Together these used 56 vCPU-minutes."]}}